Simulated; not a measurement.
{"formula": "TaPt3", "space_group": "Pmmn", "property": "electric field gradients and quadrupole couplings", "method": {"name": "r²SCAN", "program": "dft", "known_error": "In our tests on 74 crystals, 83 quadrupole couplings of various elements lay typically 10% from the measured ones, and within 25% four times in five, though small ones can be far off."}, "notes": ["The gradients are for atoms at rest. Vzz is the tensor's principal value of largest size. A coupling is the size of eQVzz/h, for the isotope's tabulated quadrupole moment Q (Stone, IAEA, INDC(NDS)-0833, 2021). A site's number counts its element's sites in the structure's order.", "Spin–orbit coupling is left out, which can move the gradients at and beside Ta and Pt. In our tests it moved some heavy elements' by next to nothing, and Bi's in Bi₂Se₃ by over half."], "caution": "Some of these results are doubtful; see the notes after them.", "structure": {"origin_choice": 2, "cell": {"a": 4.583, "b": 5.56, "c": 4.895}, "sites": [["Ta", "2a", 0.25, 0.25, 0.1596], ["Pt", "2b", 0.25, 0.75, 0.158], ["Pt", "4e", 0.25, -0.0001, 0.6657]], "relaxed_in": "r²SCAN", "starting_structure": "a measured one from the Crystallography Open Database"}, "values": {"sites": {"Ta": {"Vzz_1e21_V_per_m2": 10.6, "asymmetry": 0.17, "Vzz_axis": "along b (towards a neighbouring Pt)", "isotope": "181Ta", "quadrupole_coupling_size_MHz": 812, "highest_NQR_line_MHz": 174}, "Pt1": {"Vzz_1e21_V_per_m2": null}, "Pt2": {"Vzz_1e21_V_per_m2": null}}}, "ground_state": {"method": "r²SCAN", "program": "dft", "energy_above_hull_meV_per_atom": 0, "magnetic_order": "none"}, "notes_on_the_results": {"notes": ["In 10²¹ V/m², Vzz comes out as +16.2 (asymmetry 0.38) at Pt1 and −3.82 (asymmetry 0.12) at Pt2. That isn't given as a value, since it's what is left of large parts that cancel, on which our codes have disagreed.", "By Löwdin's projections, Ta's d orbitals hold 3.88 electrons, and dxy + dx²−y² − (dxz + dyz)/2 − dz² is +0.11, with z along the axis of Vzz. These counts move charge from anions to cations, so they compare only between sites with like neighbours, and to about 0.03 electron. A positive imbalance makes Vzz more positive, but uneven p orbitals, which aren't counted, often outweigh it."]}, "run_times": {"this_property": ["r²SCAN single point with electric field gradients, 2 runs (8 atoms): 17 s (1,440 k-points) and 18 s (3,120 k-points) on 16 vCPUs.", "r²SCAN single point (8 atoms, 720 k-points): 34 s on 4 vCPUs (Intel Xeon).", "Together these used 12 vCPU-minutes."]}}